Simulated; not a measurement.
{"material": "amorphous Zr₀.₉Dy₀.₁O₁.₉₅ on 4H-SiC", "family": "amorphous insulators on GaN and silicon carbide", "design": {"channel": "4H-SiC", "host": "Zr", "guest": "Dy", "share": 0.1, "nitrogen": 0}, "what": "one periodic stack of amorphous Zr₀.₉Dy₀.₁O₁.₉₅ and 4H-SiC(0001), with two interfaces", "formula": "Dy4Zr31C120H24O80Si120", "method": "Quenched from the melt with the learned potential PET-MAD, and partly relaxed in r²SCAN (our DFT code) with the channel's inner planes held. The barriers use this stack's line-up, HSE06 edges for the channel, and dielectric-dependent PBE0 edges for the vibrating glass. The channel is two mirrored halves, whose backs are capped with hydrogen and face each other across a gap.", "check_against_measurements": {"summary": "Barriers for holes were compared with 18 photoemission values from three groups, mostly of simple oxides on GaN. A change of insulator within one group's values was 0.63 eV off, against 1.03 eV for predicting no change, but among the metal oxides alone it was hardly better than predicting no change. Barriers for electrons failed the same check (1.6 eV off, no better than no change), and oxynitrides, the interface's own dipole and the other properties are unchecked.", "properties": {"barrier for holes": {"bar": "missed, with an error in a change of 0.63 eV, where 0.5 was allowed and predicting no change gives 1.03", "least_change_taken_as_resolved": "0.65 eV"}}, "failed": {"barrier for electrons": "an error in a change of 1.63 eV, against a bar of 0.50 and 1.60 for predicting no change"}}, "known_limit": "Against 12 measured cases on GaN and SiC, ten of this method's conduction edges were within about 0.8 eV, as often high as low. MgO's was about 3 eV too low, and that of an oxide of Al and Ti 1.5 eV too high. So a change in the barrier for electrons between insulators was no better than predicting none. Where our DFT code holds a lanthanide's 4f shell in the core, it uses pslibrary's PAW files with an added f projector. That projector was set by agreement with VASP, so a repeat in VASP isn't wholly independent.", "caveats": ["The learned potential treated Dy as Y. DFT has Dy with its 4f shell in the core, so the edges leave out any 4f levels.", "By our own rule, a cell is partly crystallised if its cations' strongest Bragg peak is over half a perfect crystal's. Glassy ones have 0.15 to 0.4 of it, and some lie between.", "The hybrid's gaps of these glasses can miss those of real films by about 2 eV either way. Silica's is 9.9 eV against a measured 8.9 (Afanas'ev and Stesmans, 2000), and MgO's barriers on GaN are 2.3 eV for holes and 0.1 for electrons, against a measured 1.2 and 2.8 (Supardan and colleagues, 2019)."], "quench_ps": 13.8, "partly_crystallised": false, "strongest_bragg_peak_of_the_cations": 0.255, "barriers_ev": {"electrons": 0.349, "holes": 2.011}, "r2scan_gap_at_one_k_point_ev": 2.874, "largest_force_left_ev_angstrom": 0.066, "structure_from_learned_potential": {"lattice_angstrom": [[9.228, 5.328, 0.0], [-9.228, 5.328, 0.0], [0.0, 0.0, 46.477]], "sites_fractional": [["Si", 0.0008, 0.5026, 0.589], ["Si", 0.1649, 0.8346, 0.5903], ["Si", 0.0014, 0.001, 0.5899], ["Si", 0.1692, 0.3349, 0.5888], ["Si", 0.3327, 0.666, 0.5897], ["Si", 0.3371, 0.171, 0.5903], ["Si", 0.501, 0.5015, 0.5891], ["Si", 0.6658, 0.8352, 0.5912], ["Si", 0.4981, 0.0006, 0.5895], ["Si", 0.6705, 0.3389, 0.5897], ["Si", 0.8336, 0.6687, 0.5905], ["Si", 0.8353, 0.1703, 0.5895], ["C", 0.1676, 0.6695, 0.5763], ["C", 0.3322, 0.0008, 0.5768], ["C", 0.1686, 0.1671, 0.5761], ["C", 0.3345, 0.5018, 0.5759], ["C", 0.5003, 0.8345, 0.5766], ["C", 0.5027, 0.3357, 0.5759], ["C", 0.6683, 0.6706, 0.5767], ["C", 0.833, 0.0014, 0.577], ["C", 0.6668, 0.1682, 0.5768], ["C", 0.8348, 0.5037, 0.5759], ["C", 0.9999, 0.834, 0.5766], ["C", 0.0008, 0.3351, 0.5758], ["Si", 0.1668, 0.6674, 0.5356], ["Si", 0.3328, 1.0, 0.5358], ["Si", 0.1671, 0.1665, 0.5356], ["Si", 0.3335, 0.5004, 0.5354], ["Si", 0.5002, 0.8334, 0.5357], ["Si", 0.5004, 0.3337, 0.5355], ["Si", 0.6672, 0.6677, 0.5358], ["Si", 0.833, 1.0, 0.5359], ["Si", 0.6666, 0.1668, 0.5357], ["Si", 0.8333, 0.5008, 0.5355], ["Si", 1.0, 0.8333, 0.5357], ["Si", 0.9999, 0.3334, 0.5354], ["C", 0.1667, 0.5, 0.522], ["C", 0.3333, 0.8333, 0.522], ["C", 0.1667, 1.0, 0.522], ["C", 0.3333, 0.3333, 0.522], ["C", 0.5, 0.6667, 0.522], ["C", 0.5, 0.1667, 0.522], ["C", 0.6667, 0.5, 0.522], ["C", 0.8333, 0.8333, 0.522], ["C", 0.6667, 1.0, 0.522], ["C", 0.8333, 0.3333, 0.522], ["C", 0.0, 0.6667, 0.522], ["C", 0.0, 0.1667, 0.522], ["Si", 0.1667, 0.5, 0.4813], ["Si", 0.3333, 0.8333, 0.4813], ["Si", 0.1667, 1.0, 0.4813], ["Si", 0.3333, 0.3333, 0.4813], ["Si", 0.5, 0.6667, 0.4813], ["Si", 0.5, 0.1667, 0.4813], ["Si", 0.6667, 0.5, 0.4813], ["Si", 0.8333, 0.8333, 0.4813], ["Si", 0.6667, 1.0, 0.4813], ["Si", 0.8333, 0.3333, 0.4813], ["Si", 0.0, 0.6667, 0.4813], ["Si", 0.0, 0.1667, 0.4813], ["C", 0.1667, 0.6667, 0.4677], ["C", 0.3333, 0.0, 0.4677], ["C", 0.1667, 0.1667, 0.4677], ["C", 0.3333, 0.5, 0.4677], ["C", 0.5, 0.8333, 0.4677], ["C", 0.5, 0.3333, 0.4677], ["C", 0.6667, 0.6667, 0.4677], ["C", 0.8333, 0.0, 0.4677], ["C", 0.6667, 0.1667, 0.4677], ["C", 0.8333, 0.5, 0.4677], ["C", 0.0, 0.8333, 0.4677], ["C", 0.0, 0.3333, 0.4677], ["Si", 0.1667, 0.6667, 0.4271], ["Si", 0.3333, 0.0, 0.4271], ["Si", 0.1667, 0.1667, 0.4271], ["Si", 0.3333, 0.5, 0.4271], ["Si", 0.5, 0.8333, 0.4271], ["Si", 0.5, 0.3333, 0.4271], ["Si", 0.6667, 0.6667, 0.4271], ["Si", 0.8333, 0.0, 0.4271], ["Si", 0.6667, 0.1667, 0.4271], ["Si", 0.8333, 0.5, 0.4271], ["Si", 0.0, 0.8333, 0.4271], ["Si", 0.0, 0.3333, 0.4271], ["C", 1.0, 0.5, 0.4137], ["C", 0.1667, 0.8333, 0.4137], ["C", 0.0, 0.0, 0.4137], ["C", 0.1667, 0.3333, 0.4137], ["C", 0.3333, 0.6667, 0.4137], ["C", 0.3333, 0.1667, 0.4137], ["C", 0.5, 0.5, 0.4137], ["C", 0.6667, 0.8333, 0.4137], ["C", 0.5, 1.0, 0.4137], ["C", 0.6667, 0.3333, 0.4137], ["C", 0.8333, 0.6667, 0.4137], ["C", 0.8333, 0.1667, 0.4137], ["Si", 1.0, 0.5, 0.3729], ["Si", 0.1667, 0.8333, 0.3729], ["Si", 0.0, 0.0, 0.3729], ["Si", 0.1667, 0.3333, 0.3729], ["Si", 0.3333, 0.6667, 0.3729], ["Si", 0.3333, 0.1667, 0.3729], ["Si", 0.5, 0.5, 0.3729], ["Si", 0.6667, 0.8333, 0.3729], ["Si", 0.5, 1.0, 0.3729], ["Si", 0.6667, 0.3333, 0.3729], ["Si", 0.8333, 0.6667, 0.3729], ["Si", 0.8333, 0.1667, 0.3729], ["C", 0.1667, 0.6667, 0.3594], ["C", 0.3333, 0.0, 0.3594], ["C", 0.1667, 0.1667, 0.3594], ["C", 0.3333, 0.5, 0.3594], ["C", 0.5, 0.8333, 0.3594], ["C", 0.5, 0.3333, 0.3594], ["C", 0.6667, 0.6667, 0.3594], ["C", 0.8333, 0.0, 0.3594], ["C", 0.6667, 0.1667, 0.3594], ["C", 0.8333, 0.5, 0.3594], ["C", 0.0, 0.8333, 0.3594], ["C", 0.0, 0.3333, 0.3594], ["H", 0.1667, 0.6667, 0.3363], ["H", 0.3333, 0.0, 0.3363], ["H", 0.1667, 0.1667, 0.3363], ["H", 0.3333, 0.5, 0.3363], ["H", 0.5, 0.8333, 0.3363], ["H", 0.5, 0.3333, 0.3363], ["H", 0.6667, 0.6667, 0.3363], ["H", 0.8333, 0.0, 0.3363], ["H", 0.6667, 0.1667, 0.3363], ["H", 0.8333, 0.5, 0.3363], ["H", 0.0, 0.8333, 0.3363], ["H", 0.0, 0.3333, 0.3363], ["Si", 0.0017, 0.5016, 0.9991], ["Si", 0.1643, 0.837, 0.9992], ["Si", 0.0014, 0.003, 0.0006], ["Si", 0.1635, 0.3316, 1.0], ["Si", 0.3303, 0.6644, 0.0028], ["Si", 0.3389, 0.1688, 0.9988], ["Si", 0.4996, 0.5011, 0.9994], ["Si", 0.6689, 0.8329, 0.001], ["Si", 0.4983, 0.9954, 0.0003], ["Si", 0.6692, 0.3344, 0.9997], ["Si", 0.8343, 0.6691, 0.9986], ["Si", 0.8311, 0.1664, 0.0001], ["C", 0.165, 0.6701, 0.0134], ["C", 0.3332, 0.0001, 0.0129], ["C", 0.1699, 0.1679, 0.0126], ["C", 0.3307, 0.497, 0.0139], ["C", 0.5003, 0.8315, 0.0143], ["C", 0.5014, 0.3345, 0.0132], ["C", 0.6677, 0.666, 0.0133], ["C", 0.8347, 0.0017, 0.0137], ["C", 0.6645, 0.1645, 0.0131], ["C", 0.8358, 0.5028, 0.0125], ["C", 0.9993, 0.8353, 0.0133], ["C", 0.9984, 0.3335, 0.0134], ["Si", 0.1658, 0.6675, 0.0542], ["Si", 0.3333, 0.0001, 0.0539], ["Si", 0.1677, 0.1671, 0.0539], ["Si", 0.3328, 0.4989, 0.0544], ["Si", 0.5002, 0.8333, 0.0546], ["Si", 0.5001, 0.3335, 0.0538], ["Si", 0.667, 0.6662, 0.054], ["Si", 0.8337, 0.0003, 0.0543], ["Si", 0.6661, 0.1663, 0.054], ["Si", 0.8338, 0.5008, 0.0536], ["Si", 0.9997, 0.8335, 0.054], ["Si", 0.9996, 0.3335, 0.0541], ["C", 0.1667, 0.5, 0.0676], ["C", 0.3333, 0.8333, 0.0676], ["C", 0.1667, 1.0, 0.0676], ["C", 0.3333, 0.3333, 0.0676], ["C", 0.5, 0.6667, 0.0676], ["C", 0.5, 0.1667, 0.0676], ["C", 0.6667, 0.5, 0.0676], ["C", 0.8333, 0.8333, 0.0676], ["C", 0.6667, 1.0, 0.0676], ["C", 0.8333, 0.3333, 0.0676], ["C", 0.0, 0.6667, 0.0676], ["C", 0.0, 0.1667, 0.0676], ["Si", 0.1667, 0.5, 0.1083], ["Si", 0.3333, 0.8333, 0.1083], ["Si", 0.1667, 1.0, 0.1083], ["Si", 0.3333, 0.3333, 0.1083], ["Si", 0.5, 0.6667, 0.1083], ["Si", 0.5, 0.1667, 0.1083], ["Si", 0.6667, 0.5, 0.1083], ["Si", 0.8333, 0.8333, 0.1083], ["Si", 0.6667, 1.0, 0.1083], ["Si", 0.8333, 0.3333, 0.1083], ["Si", 0.0, 0.6667, 0.1083], ["Si", 0.0, 0.1667, 0.1083], ["C", 0.1667, 0.6667, 0.1219], ["C", 0.3333, 0.0, 0.1219], ["C", 0.1667, 0.1667, 0.1219], ["C", 0.3333, 0.5, 0.1219], ["C", 0.5, 0.8333, 0.1219], ["C", 0.5, 0.3333, 0.1219], ["C", 0.6667, 0.6667, 0.1219], ["C", 0.8333, 0.0, 0.1219], ["C", 0.6667, 0.1667, 0.1219], ["C", 0.8333, 0.5, 0.1219], ["C", 0.0, 0.8333, 0.1219], ["C", 0.0, 0.3333, 0.1219], ["Si", 0.1667, 0.6667, 0.1625], ["Si", 0.3333, 0.0, 0.1625], ["Si", 0.1667, 0.1667, 0.1625], ["Si", 0.3333, 0.5, 0.1625], ["Si", 0.5, 0.8333, 0.1625], ["Si", 0.5, 0.3333, 0.1625], ["Si", 0.6667, 0.6667, 0.1625], ["Si", 0.8333, 0.0, 0.1625], ["Si", 0.6667, 0.1667, 0.1625], ["Si", 0.8333, 0.5, 0.1625], ["Si", 0.0, 0.8333, 0.1625], ["Si", 0.0, 0.3333, 0.1625], ["C", 1.0, 0.5, 0.176], ["C", 0.1667, 0.8333, 0.176], ["C", 0.0, 0.0, 0.176], ["C", 0.1667, 0.3333, 0.176], ["C", 0.3333, 0.6667, 0.176], ["C", 0.3333, 0.1667, 0.176], ["C", 0.5, 0.5, 0.176], ["C", 0.6667, 0.8333, 0.176], ["C", 0.5, 1.0, 0.176], ["C", 0.6667, 0.3333, 0.176], ["C", 0.8333, 0.6667, 0.176], ["C", 0.8333, 0.1667, 0.176], ["Si", 1.0, 0.5, 0.2167], ["Si", 0.1667, 0.8333, 0.2167], ["Si", 0.0, 0.0, 0.2167], ["Si", 0.1667, 0.3333, 0.2167], ["Si", 0.3333, 0.6667, 0.2167], ["Si", 0.3333, 0.1667, 0.2167], ["Si", 0.5, 0.5, 0.2167], ["Si", 0.6667, 0.8333, 0.2167], ["Si", 0.5, 1.0, 0.2167], ["Si", 0.6667, 0.3333, 0.2167], ["Si", 0.8333, 0.6667, 0.2167], ["Si", 0.8333, 0.1667, 0.2167], ["C", 0.1667, 0.6667, 0.2303], ["C", 0.3333, 0.0, 0.2303], ["C", 0.1667, 0.1667, 0.2303], ["C", 0.3333, 0.5, 0.2303], ["C", 0.5, 0.8333, 0.2303], ["C", 0.5, 0.3333, 0.2303], ["C", 0.6667, 0.6667, 0.2303], ["C", 0.8333, 0.0, 0.2303], ["C", 0.6667, 0.1667, 0.2303], ["C", 0.8333, 0.5, 0.2303], ["C", 0.0, 0.8333, 0.2303], ["C", 0.0, 0.3333, 0.2303], ["H", 0.1667, 0.6667, 0.2533], ["H", 0.3333, 0.0, 0.2533], ["H", 0.1667, 0.1667, 0.2533], ["H", 0.3333, 0.5, 0.2533], ["H", 0.5, 0.8333, 0.2533], ["H", 0.5, 0.3333, 0.2533], ["H", 0.6667, 0.6667, 0.2533], ["H", 0.8333, 0.0, 0.2533], ["H", 0.6667, 0.1667, 0.2533], ["H", 0.8333, 0.5, 0.2533], ["H", 0.0, 0.8333, 0.2533], ["H", 0.0, 0.3333, 0.2533], ["O", 0.6135, 0.4985, 0.8471], ["Zr", 0.9589, 0.1441, 0.9369], ["O", 0.1076, 0.5598, 0.9], ["O", 0.8911, 0.5582, 0.6767], ["Zr", 0.739, 0.9374, 0.8774], ["O", 0.8493, 0.6914, 0.9633], ["O", 0.4969, 0.5018, 0.9647], ["Zr", 0.4426, 0.0396, 0.7654], ["O", 0.6583, 0.8355, 0.6274], ["O", 0.0014, 0.0032, 0.6251], ["O", 0.8998, 0.9686, 0.9113], ["O", 0.3176, 0.3418, 0.7192], ["Dy", 0.1431, 0.7561, 0.7287], ["O", 0.1564, 0.855, 0.9633], ["Zr", 0.8056, 0.595, 0.8688], ["O", 0.6737, 0.2073, 0.6694], ["O", 0.3044, 0.8483, 0.8599], ["Zr", 0.4771, 0.9187, 0.8257], ["O", 0.7507, 0.7639, 0.8629], ["O", 0.8327, 0.0449, 0.6779], ["O", 0.7125, 0.7463, 0.8013], ["O", 0.8321, 0.1612, 0.9647], ["Zr", 0.7789, 0.3839, 0.7492], ["Zr", 0.0054, 0.3703, 0.8751], ["O", 0.4826, 0.9688, 0.9647], ["O", 0.3946, 0.1925, 0.7897], ["O", 0.3237, 0.6543, 0.9675], ["Zr", 0.2411, 0.126, 0.7136], ["O", 0.6828, 0.3459, 0.625], ["O", 0.7066, 0.021, 0.8406], ["O", 0.3786, 0.12, 0.6869], ["Zr", 0.4993, 0.798, 0.9411], ["O", 0.36, 0.8287, 0.7489], ["O", 0.1749, 0.9703, 0.9095], ["O", 0.101, 0.1789, 0.7972], ["O", 0.1685, 0.7453, 0.6808], ["Zr", 0.9908, 0.7567, 0.6613], ["O", 0.9628, 0.6109, 0.7601], ["O", 0.3818, 0.6064, 0.9161], ["O", 0.7278, 0.4786, 0.7936], ["O", 0.0607, 0.8908, 0.704], ["Dy", 0.5428, 0.3668, 0.9377], ["O", 0.9885, 0.6928, 0.8427], ["O", 0.9978, 0.8531, 0.7836], ["O", 0.3325, 0.8199, 0.9183], ["O", 0.1947, 0.5416, 0.7329], ["O", 0.5551, 0.1972, 0.8434], ["Zr", 0.6608, 0.0179, 0.656], ["Zr", 0.6355, 0.648, 0.6539], ["O", 0.7862, 0.8259, 0.7393], ["Zr", 0.3184, 0.6853, 0.8821], ["O", 0.4425, 0.7349, 0.8063], ["Zr", 0.522, 0.5144, 0.717], ["Zr", 0.1293, 0.8691, 0.8677], ["O", 0.1665, 0.3275, 0.6235], ["O", 0.3569, 0.1819, 0.6251], ["O", 0.8515, 0.4195, 0.8594], ["O", 0.1692, 0.5128, 0.7934], ["Zr", 0.8695, 0.3886, 0.6565], ["O", 0.6753, 0.3365, 0.9651], ["Zr", 0.026, 0.1743, 0.6491], ["Dy", 0.8389, 0.1267, 0.8017], ["O", 0.2234, 0.4967, 0.8564], ["Zr", 0.569, 0.6576, 0.8306], ["O", 0.1607, 0.8322, 0.6266], ["Zr", 0.5082, 0.2554, 0.6564], ["Zr", 0.1944, 0.3751, 0.8173], ["O", 0.0267, 0.1377, 0.7316], ["Zr", 0.9819, 0.8445, 0.9352], ["Zr", 0.8031, 0.6985, 0.7684], ["O", 0.534, 0.6571, 0.6883], ["O", 0.0242, 0.5061, 0.9641], ["O", 0.3169, 0.9312, 0.8034], ["O", 0.8392, 0.1741, 0.6257], ["O", 0.8277, 0.7871, 0.6748], ["O", 0.8549, 0.3216, 0.7854], ["O", 0.3542, 0.166, 0.9631], ["O", 0.6663, 0.8345, 0.966], ["O", 0.5844, 0.2132, 0.7442], ["Zr", 0.3424, 0.9981, 0.9349], ["O", 0.118, 0.1388, 0.6813], ["O", 0.4884, 0.8883, 0.6772], ["Zr", 0.6608, 0.2458, 0.8809], ["O", 0.4972, 0.1598, 0.9107], ["O", 0.4108, 0.4442, 0.8146], ["O", 0.1495, 0.0161, 0.8411], ["O", 0.5075, 0.5064, 0.6239], ["O", 0.0043, 0.0134, 0.9643], ["Zr", 0.0797, 0.3391, 0.7155], ["Zr", 0.1724, 0.5026, 0.9383], ["O", 0.0259, 0.348, 0.6735], ["O", 0.8988, 0.3379, 0.724], ["O", 0.5119, 0.7735, 0.8593], ["O", 0.4907, 0.6001, 0.7534], ["O", 0.9898, 0.2758, 0.8363], ["O", 0.7006, 0.5249, 0.7364], ["O", 0.5987, 0.0331, 0.7907], ["O", 0.8338, 0.674, 0.626], ["O", 0.9951, 0.5023, 0.6239], ["O", 0.2427, 0.004, 0.7483], ["Dy", 0.9702, 0.5373, 0.805], ["O", 0.1461, 0.3237, 0.9641], ["Zr", 0.3219, 0.8094, 0.6513], ["Zr", 0.902, 0.9487, 0.7077], ["Zr", 0.545, 0.3425, 0.815], ["O", 0.0857, 0.3139, 0.9116], ["O", 0.6105, 0.9153, 0.9081], ["O", 0.3289, 0.669, 0.625], ["O", 0.9478, 0.734, 0.8982], ["Zr", 0.3456, 0.6464, 0.765], ["O", 0.4909, 0.9935, 0.6254], ["Zr", 0.1707, 0.0256, 0.7974], ["O", 0.5751, 0.4433, 0.6763], ["O", 0.6898, 0.4338, 0.8993], ["O", 0.8164, 0.1862, 0.8914]]}, "structure_after_r2scan": {"lattice_angstrom": [[9.228, 5.328, 0.0], [-9.228, 5.328, 0.0], [0.0, 0.0, 46.477]], "sites_fractional": [["Si", 0.0003, 0.5007, 0.5889], ["Si", 0.1643, 0.833, 0.5901], ["Si", 0.0006, 0.9992, 0.5894], ["Si", 0.1682, 0.3331, 0.5888], ["Si", 0.3321, 0.6647, 0.5895], ["Si", 0.3367, 0.1693, 0.5902], ["Si", 0.4999, 0.4997, 0.5889], ["Si", 0.6653, 0.8333, 0.5909], ["Si", 0.4978, 0.9991, 0.5895], ["Si", 0.6697, 0.3367, 0.5895], ["Si", 0.8329, 0.6664, 0.5903], ["Si", 0.835, 0.1684, 0.5894], ["C", 0.1669, 0.6679, 0.5763], ["C", 0.3319, 0.9995, 0.5768], ["C", 0.1685, 0.1659, 0.576], ["C", 0.3335, 0.5002, 0.5759], ["C", 0.4999, 0.8332, 0.5766], ["C", 0.5022, 0.3343, 0.5759], ["C", 0.6676, 0.6687, 0.5766], ["C", 0.8325, 0.9999, 0.5768], ["C", 0.6665, 0.1666, 0.5769], ["C", 0.8343, 0.5018, 0.5759], ["C", 0.9993, 0.8323, 0.5765], ["C", 0.0005, 0.3338, 0.5759], ["Si", 0.1666, 0.667, 0.5356], ["Si", 0.3327, 0.9996, 0.5358], ["Si", 0.1673, 0.1664, 0.5356], ["Si", 0.3333, 0.5, 0.5354], ["Si", 0.5001, 0.8332, 0.5357], ["Si", 0.5004, 0.3334, 0.5355], ["Si", 0.6671, 0.6674, 0.5358], ["Si", 0.8328, 0.9997, 0.5358], ["Si", 0.6665, 0.1665, 0.5357], ["Si", 0.8332, 0.5004, 0.5355], ["Si", 0.9999, 0.8329, 0.5357], ["Si", 0.9998, 0.3331, 0.5354], ["C", 0.1667, 0.5, 0.522], ["C", 0.3333, 0.8333, 0.522], ["C", 0.1667, 1.0, 0.522], ["C", 0.3333, 0.3333, 0.522], ["C", 0.5, 0.6667, 0.522], ["C", 0.5, 0.1667, 0.522], ["C", 0.6667, 0.5, 0.522], ["C", 0.8333, 0.8333, 0.522], ["C", 0.6667, 1.0, 0.522], ["C", 0.8333, 0.3333, 0.522], ["C", 0.0, 0.6667, 0.522], ["C", 0.0, 0.1667, 0.522], ["Si", 0.1667, 0.5, 0.4813], ["Si", 0.3333, 0.8333, 0.4813], ["Si", 0.1667, 1.0, 0.4813], ["Si", 0.3333, 0.3333, 0.4813], ["Si", 0.5, 0.6667, 0.4813], ["Si", 0.5, 0.1667, 0.4813], ["Si", 0.6667, 0.5, 0.4813], ["Si", 0.8333, 0.8333, 0.4813], ["Si", 0.6667, 1.0, 0.4813], ["Si", 0.8333, 0.3333, 0.4813], ["Si", 0.0, 0.6667, 0.4813], ["Si", 0.0, 0.1667, 0.4813], ["C", 0.1667, 0.6667, 0.4677], ["C", 0.3333, 0.0, 0.4677], ["C", 0.1667, 0.1667, 0.4677], ["C", 0.3333, 0.5, 0.4677], ["C", 0.5, 0.8333, 0.4677], ["C", 0.5, 0.3333, 0.4677], ["C", 0.6667, 0.6667, 0.4677], ["C", 0.8333, 0.0, 0.4677], ["C", 0.6667, 0.1667, 0.4677], ["C", 0.8333, 0.5, 0.4677], ["C", 0.0, 0.8333, 0.4677], ["C", 0.0, 0.3333, 0.4677], ["Si", 0.1667, 0.6667, 0.4271], ["Si", 0.3333, 0.0, 0.4271], ["Si", 0.1667, 0.1667, 0.4271], ["Si", 0.3333, 0.5, 0.4271], ["Si", 0.5, 0.8333, 0.4271], ["Si", 0.5, 0.3333, 0.4271], ["Si", 0.6667, 0.6667, 0.4271], ["Si", 0.8333, 0.0, 0.4271], ["Si", 0.6667, 0.1667, 0.4271], ["Si", 0.8333, 0.5, 0.4271], ["Si", 0.0, 0.8333, 0.4271], ["Si", 0.0, 0.3333, 0.4271], ["C", 1.0, 0.5, 0.4137], ["C", 0.1667, 0.8333, 0.4137], ["C", 0.0, 0.0, 0.4137], ["C", 0.1667, 0.3333, 0.4137], ["C", 0.3333, 0.6667, 0.4137], ["C", 0.3333, 0.1667, 0.4137], ["C", 0.5, 0.5, 0.4137], ["C", 0.6667, 0.8333, 0.4137], ["C", 0.5, 1.0, 0.4137], ["C", 0.6667, 0.3333, 0.4137], ["C", 0.8333, 0.6667, 0.4137], ["C", 0.8333, 0.1667, 0.4137], ["Si", 1.0, 0.5, 0.3729], ["Si", 0.1667, 0.8333, 0.3729], ["Si", 0.0, 0.0, 0.3729], ["Si", 0.1667, 0.3333, 0.3729], ["Si", 0.3333, 0.6667, 0.3729], ["Si", 0.3333, 0.1667, 0.3729], ["Si", 0.5, 0.5, 0.3729], ["Si", 0.6667, 0.8333, 0.3729], ["Si", 0.5, 1.0, 0.3729], ["Si", 0.6667, 0.3333, 0.3729], ["Si", 0.8333, 0.6667, 0.3729], ["Si", 0.8333, 0.1667, 0.3729], ["C", 0.1667, 0.6667, 0.3594], ["C", 0.3333, 0.0, 0.3594], ["C", 0.1667, 0.1667, 0.3594], ["C", 0.3333, 0.5, 0.3594], ["C", 0.5, 0.8333, 0.3594], ["C", 0.5, 0.3333, 0.3594], ["C", 0.6667, 0.6667, 0.3594], ["C", 0.8333, 0.0, 0.3594], ["C", 0.6667, 0.1667, 0.3594], ["C", 0.8333, 0.5, 0.3594], ["C", 0.0, 0.8333, 0.3594], ["C", 0.0, 0.3333, 0.3594], ["H", 0.1667, 0.6667, 0.3363], ["H", 0.3333, 0.0, 0.3363], ["H", 0.1667, 0.1667, 0.3363], ["H", 0.3333, 0.5, 0.3363], ["H", 0.5, 0.8333, 0.3363], ["H", 0.5, 0.3333, 0.3363], ["H", 0.6667, 0.6667, 0.3363], ["H", 0.8333, 0.0, 0.3363], ["H", 0.6667, 0.1667, 0.3363], ["H", 0.8333, 0.5, 0.3363], ["H", 0.0, 0.8333, 0.3363], ["H", 0.0, 0.3333, 0.3363], ["Si", 0.0009, 0.5001, 0.9992], ["Si", 0.1634, 0.8356, 0.9994], ["Si", 0.0002, 0.0018, 0.0005], ["Si", 0.1628, 0.3304, 0.0001], ["Si", 0.3294, 0.6631, 0.0028], ["Si", 0.3382, 0.1678, 0.9988], ["Si", 0.499, 0.5, 0.9994], ["Si", 0.6681, 0.8319, 0.001], ["Si", 0.4977, 0.9944, 0.0003], ["Si", 0.6685, 0.3338, 0.9996], ["Si", 0.8333, 0.6678, 0.9988], ["Si", 0.8305, 0.1656, 0.0002], ["C", 0.1644, 0.669, 0.0134], ["C", 0.3328, 0.9992, 0.0129], ["C", 0.1692, 0.1667, 0.0125], ["C", 0.3302, 0.4962, 0.0138], ["C", 0.4996, 0.8305, 0.0142], ["C", 0.5009, 0.3338, 0.0132], ["C", 0.6669, 0.6653, 0.0133], ["C", 0.8339, 0.0007, 0.0137], ["C", 0.664, 0.1638, 0.013], ["C", 0.8353, 0.5017, 0.0125], ["C", 0.9985, 0.8345, 0.0133], ["C", 0.9977, 0.3324, 0.0135], ["Si", 0.1656, 0.6673, 0.0541], ["Si", 0.3332, 0.9999, 0.0539], ["Si", 0.1676, 0.1668, 0.0538], ["Si", 0.3327, 0.4985, 0.0543], ["Si", 0.5, 0.8329, 0.0546], ["Si", 0.5, 0.3333, 0.0538], ["Si", 0.6668, 0.666, 0.0539], ["Si", 0.8335, 0.0001, 0.0543], ["Si", 0.666, 0.166, 0.0539], ["Si", 0.8338, 0.5005, 0.0536], ["Si", 0.9995, 0.8333, 0.054], ["Si", 0.9994, 0.3332, 0.054], ["C", 0.1667, 0.5, 0.0676], ["C", 0.3333, 0.8333, 0.0676], ["C", 0.1667, 1.0, 0.0676], ["C", 0.3333, 0.3333, 0.0676], ["C", 0.5, 0.6667, 0.0676], ["C", 0.5, 0.1667, 0.0676], ["C", 0.6667, 0.5, 0.0676], ["C", 0.8333, 0.8333, 0.0676], ["C", 0.6667, 1.0, 0.0676], ["C", 0.8333, 0.3333, 0.0676], ["C", 0.0, 0.6667, 0.0676], ["C", 0.0, 0.1667, 0.0676], ["Si", 0.1667, 0.5, 0.1083], ["Si", 0.3333, 0.8333, 0.1083], ["Si", 0.1667, 1.0, 0.1083], ["Si", 0.3333, 0.3333, 0.1083], ["Si", 0.5, 0.6667, 0.1083], ["Si", 0.5, 0.1667, 0.1083], ["Si", 0.6667, 0.5, 0.1083], ["Si", 0.8333, 0.8333, 0.1083], ["Si", 0.6667, 1.0, 0.1083], ["Si", 0.8333, 0.3333, 0.1083], ["Si", 0.0, 0.6667, 0.1083], ["Si", 0.0, 0.1667, 0.1083], ["C", 0.1667, 0.6667, 0.1219], ["C", 0.3333, 0.0, 0.1219], ["C", 0.1667, 0.1667, 0.1219], ["C", 0.3333, 0.5, 0.1219], ["C", 0.5, 0.8333, 0.1219], ["C", 0.5, 0.3333, 0.1219], ["C", 0.6667, 0.6667, 0.1219], ["C", 0.8333, 0.0, 0.1219], ["C", 0.6667, 0.1667, 0.1219], ["C", 0.8333, 0.5, 0.1219], ["C", 0.0, 0.8333, 0.1219], ["C", 0.0, 0.3333, 0.1219], ["Si", 0.1667, 0.6667, 0.1625], ["Si", 0.3333, 0.0, 0.1625], ["Si", 0.1667, 0.1667, 0.1625], ["Si", 0.3333, 0.5, 0.1625], ["Si", 0.5, 0.8333, 0.1625], ["Si", 0.5, 0.3333, 0.1625], ["Si", 0.6667, 0.6667, 0.1625], ["Si", 0.8333, 0.0, 0.1625], ["Si", 0.6667, 0.1667, 0.1625], ["Si", 0.8333, 0.5, 0.1625], ["Si", 0.0, 0.8333, 0.1625], ["Si", 0.0, 0.3333, 0.1625], ["C", 1.0, 0.5, 0.176], ["C", 0.1667, 0.8333, 0.176], ["C", 0.0, 0.0, 0.176], ["C", 0.1667, 0.3333, 0.176], ["C", 0.3333, 0.6667, 0.176], ["C", 0.3333, 0.1667, 0.176], ["C", 0.5, 0.5, 0.176], ["C", 0.6667, 0.8333, 0.176], ["C", 0.5, 1.0, 0.176], ["C", 0.6667, 0.3333, 0.176], ["C", 0.8333, 0.6667, 0.176], ["C", 0.8333, 0.1667, 0.176], ["Si", 1.0, 0.5, 0.2167], ["Si", 0.1667, 0.8333, 0.2167], ["Si", 0.0, 0.0, 0.2167], ["Si", 0.1667, 0.3333, 0.2167], ["Si", 0.3333, 0.6667, 0.2167], ["Si", 0.3333, 0.1667, 0.2167], ["Si", 0.5, 0.5, 0.2167], ["Si", 0.6667, 0.8333, 0.2167], ["Si", 0.5, 1.0, 0.2167], ["Si", 0.6667, 0.3333, 0.2167], ["Si", 0.8333, 0.6667, 0.2167], ["Si", 0.8333, 0.1667, 0.2167], ["C", 0.1667, 0.6667, 0.2303], ["C", 0.3333, 0.0, 0.2303], ["C", 0.1667, 0.1667, 0.2303], ["C", 0.3333, 0.5, 0.2303], ["C", 0.5, 0.8333, 0.2303], ["C", 0.5, 0.3333, 0.2303], ["C", 0.6667, 0.6667, 0.2303], ["C", 0.8333, 0.0, 0.2303], ["C", 0.6667, 0.1667, 0.2303], ["C", 0.8333, 0.5, 0.2303], ["C", 0.0, 0.8333, 0.2303], ["C", 0.0, 0.3333, 0.2303], ["H", 0.1667, 0.6667, 0.2533], ["H", 0.3333, 0.0, 0.2533], ["H", 0.1667, 0.1667, 0.2533], ["H", 0.3333, 0.5, 0.2533], ["H", 0.5, 0.8333, 0.2533], ["H", 0.5, 0.3333, 0.2533], ["H", 0.6667, 0.6667, 0.2533], ["H", 0.8333, 0.0, 0.2533], ["H", 0.6667, 0.1667, 0.2533], ["H", 0.8333, 0.5, 0.2533], ["H", 0.0, 0.8333, 0.2533], ["H", 0.0, 0.3333, 0.2533], ["O", 0.6152, 0.4906, 0.847], ["Zr", 0.9545, 0.1401, 0.9367], ["O", 0.1072, 0.555, 0.9], ["O", 0.8888, 0.5499, 0.6762], ["Zr", 0.7396, 0.9292, 0.8777], ["O", 0.8472, 0.6881, 0.9635], ["O", 0.4966, 0.4996, 0.9646], ["Zr", 0.4405, 0.0314, 0.7657], ["O", 0.6587, 0.8326, 0.6272], ["O", 0.9988, 0.9995, 0.6244], ["O", 0.8978, 0.9631, 0.9113], ["O", 0.3149, 0.3332, 0.7179], ["Dy", 0.1428, 0.7479, 0.7284], ["O", 0.1552, 0.8528, 0.9635], ["Zr", 0.8057, 0.5858, 0.8696], ["O", 0.6737, 0.2009, 0.6692], ["O", 0.3032, 0.8406, 0.8598], ["Zr", 0.475, 0.9086, 0.826], ["O", 0.7472, 0.7538, 0.863], ["O", 0.8323, 0.0384, 0.6777], ["O", 0.7076, 0.7346, 0.801], ["O", 0.831, 0.1598, 0.9647], ["Zr", 0.7764, 0.3762, 0.75], ["Zr", 0.0059, 0.3636, 0.8755], ["O", 0.4815, 0.9664, 0.9648], ["O", 0.393, 0.1831, 0.7904], ["O", 0.3217, 0.652, 0.9675], ["Zr", 0.2384, 0.1165, 0.7131], ["O", 0.6814, 0.3416, 0.625], ["O", 0.704, 0.0143, 0.8412], ["O", 0.3776, 0.1098, 0.6867], ["Zr", 0.4974, 0.7946, 0.9416], ["O", 0.3598, 0.8225, 0.7487], ["O", 0.173, 0.9645, 0.9097], ["O", 0.0987, 0.1698, 0.7973], ["O", 0.1678, 0.7388, 0.6805], ["Zr", 0.9901, 0.7488, 0.661], ["O", 0.962, 0.6025, 0.7597], ["O", 0.3793, 0.6021, 0.9164], ["O", 0.7265, 0.4701, 0.7932], ["O", 0.0584, 0.8799, 0.7047], ["Dy", 0.5401, 0.3626, 0.9377], ["O", 0.9886, 0.6824, 0.8436], ["O", 0.9953, 0.8382, 0.7851], ["O", 0.3328, 0.8175, 0.9182], ["O", 0.1932, 0.5378, 0.7327], ["O", 0.5549, 0.1902, 0.8439], ["Zr", 0.661, 0.0112, 0.6557], ["Zr", 0.6355, 0.6427, 0.6532], ["O", 0.7881, 0.819, 0.7394], ["Zr", 0.3181, 0.6788, 0.8824], ["O", 0.4422, 0.727, 0.8058], ["Zr", 0.5211, 0.5045, 0.7161], ["Zr", 0.1284, 0.8614, 0.8683], ["O", 0.1635, 0.3239, 0.6236], ["O", 0.3559, 0.1785, 0.6252], ["O", 0.8504, 0.4091, 0.8602], ["O", 0.1684, 0.5047, 0.7932], ["Zr", 0.8693, 0.3809, 0.6559], ["O", 0.6742, 0.336, 0.9651], ["Zr", 0.0266, 0.1678, 0.6489], ["Dy", 0.8378, 0.1224, 0.8026], ["O", 0.2208, 0.4898, 0.8562], ["Zr", 0.568, 0.6482, 0.8309], ["O", 0.1598, 0.8286, 0.6264], ["Zr", 0.5075, 0.2468, 0.6561], ["Zr", 0.1929, 0.3671, 0.8176], ["O", 0.0289, 0.1309, 0.7305], ["Zr", 0.98, 0.8399, 0.9356], ["Zr", 0.801, 0.69, 0.7682], ["O", 0.5369, 0.6508, 0.6882], ["O", 0.0225, 0.504, 0.9641], ["O", 0.3146, 0.9211, 0.8033], ["O", 0.8393, 0.1707, 0.6257], ["O", 0.8281, 0.7807, 0.6746], ["O", 0.8542, 0.3173, 0.7866], ["O", 0.3542, 0.1648, 0.9631], ["O", 0.6656, 0.8334, 0.9659], ["O", 0.5819, 0.2063, 0.7448], ["Zr", 0.3403, 0.994, 0.9353], ["O", 0.1151, 0.1196, 0.68], ["O", 0.4891, 0.8804, 0.6768], ["Zr", 0.6597, 0.2364, 0.8817], ["O", 0.4954, 0.1534, 0.911], ["O", 0.4082, 0.4335, 0.8153], ["O", 0.1461, 0.0049, 0.8411], ["O", 0.504, 0.5037, 0.6237], ["O", 0.0008, 0.01, 0.9641], ["Zr", 0.0783, 0.334, 0.7159], ["Zr", 0.1703, 0.4982, 0.9388], ["O", 0.0243, 0.3401, 0.6742], ["O", 0.8962, 0.3272, 0.7254], ["O", 0.5088, 0.7645, 0.8588], ["O", 0.4868, 0.5892, 0.7526], ["O", 0.9896, 0.2635, 0.8371], ["O", 0.6994, 0.5166, 0.7363], ["O", 0.5975, 0.027, 0.7911], ["O", 0.8317, 0.6693, 0.6259], ["O", 0.9949, 0.4994, 0.6239], ["O", 0.2404, 0.9957, 0.7486], ["Dy", 0.974, 0.5372, 0.8046], ["O", 0.1449, 0.3215, 0.9642], ["Zr", 0.322, 0.8074, 0.651], ["Zr", 0.9012, 0.9401, 0.7071], ["Zr", 0.5451, 0.334, 0.8153], ["O", 0.0869, 0.3098, 0.9117], ["O", 0.6074, 0.9038, 0.9077], ["O", 0.329, 0.6681, 0.6248], ["O", 0.9445, 0.729, 0.8985], ["Zr", 0.3463, 0.6403, 0.7647], ["O", 0.4913, 0.9921, 0.6255], ["Zr", 0.1679, 0.0164, 0.7975], ["O", 0.5744, 0.4358, 0.6757], ["O", 0.6879, 0.4251, 0.8994], ["O", 0.8168, 0.1785, 0.8926]]}, "definitions": "The barrier for holes is the channel's valence edge less the insulator's, and that for electrons is the insulator's conduction edge less the channel's. By our own rule, the glass's valence edge passes over one filled level for every 20 anions, which in oxides usually puts it 0.2 to 0.7 eV under the highest, and with nitrogen can put it further. Its conduction edge passes over up to as many empty levels that are spread over fewer than ten atoms.", "run_times": ["r²SCAN and HSE06 on the channel's crystal in our DFT code (8 atoms): 8 s on 16 vCPUs (Intel Xeon).", "melt, quench and vibrations of the glass with PET-MAD, 6 runs (103 atoms): 957 to 1,817 s each on 4 vCPUs (AMD EPYC, Intel Xeon).", "r²SCAN relaxation of the glass in our DFT code, 6 runs (103 atoms): 109 to 394 s each on 16 vCPUs (AMD EPYC, Intel Xeon).", "levels of the glass in our DFT code, once with HSE06 and twice with dielectric-dependent PBE0, 6 runs (103 atoms): 258 to 409 s each on 16 vCPUs (AMD EPYC, Intel Xeon).", "melt and quench of the insulator on the channel with PET-MAD, 10 runs (283 atoms): 1,146 to 1,542 s each on 16 vCPUs (AMD EPYC).", "r²SCAN relaxation of the stack in our DFT code, 10 runs (379 atoms): 193 to 1,032 s each on 16 vCPUs (AMD EPYC, Intel Xeon)."]}